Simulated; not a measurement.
{"film": "amorphous In–Ga–Zn oxide (In:Ga:Zn = 2:1:2)", "defect": "a proton", "series": "Protons in whole cells of amorphous In–Ga–Zn oxides, from film to film", "method": "Plane-wave PAW DFT in our DFT code, at the one k-point (¼, ¼, ¼) and at the film's own fixed lattice. r²SCAN found the structures, with the middle of a smooth cutoff at 330 eV in the searches and then at 540 eV. HSE06, DD-PBE0 and HISS are single points at those structures, at 510 eV. DD-PBE0 has 1/ε∞ = 0.265 of exact exchange, by the film's calculated ε∞, and HISS is a double range-separated hybrid. An even number of electrons was relaxed without spin, and then tested for a lower magnetic state in r²SCAN, but not in the hybrids. \"HSE06, relaxed\" has each structure converged again in HSE06. The search alone was at the k-point (½, ½, ½). A site is named by the metals about its O in the perfect film. The proton was relaxed from three starts on every O, and from more on the lower ones, with no anneal of the film. The hydride was relaxed in holes throughout the cell, and again about the lowest. A minimum or a hop wasn't kept if its atoms that move over 0.5 Å are 20 or more, and form a chain across the cell, and so join their own images. A glass can relax for good when it's disturbed. So at low or limiting minima the defect was undone and the film relaxed, and any gain of over 0.05 eV was added back there, and at each minimum that is nearer to that film than to the first. That test can miss a gain, so a low site may still owe some of its depth to one. It can also find a gain that a form hadn't taken, which puts that form too high. At −1, H was also searched throughout the cell as a hydroxyl beside two electrons that metals trap, mostly by drawing two metals together as the O between them made way. That search was at (¼, ¼, ¼), and passed over any form whose undoing left the glass itself lower. Each such form has its own correction for images. It had no hops, so how fast it arises is unknown. The table's energies are r²SCAN single points at 540 eV on the search's structures. An O's lowest minimum may also be one that the search for hops came upon, and the low sites were searched hardest. The cell's lowest were relaxed again at 540 eV. A linear fit of ours, of the hybrids' energies to interatomic distances, then picked any further minima of charge +1 that a hybrid might put under the lowest, and up to three of those were converged too. One was passed over if it lay in another relaxed film, or if its own or a neighbour's undoing showed a gain in r²SCAN, or by that fit one of over half its depth in a hybrid. No value is the fit's. A formation energy has the Fermi level at the same method's conduction edge, with the atoms at rest, counts O from ½O₂ and H from ½H₂, and has Kumagai and Oba's correction for a charge's images, as the mean over the cell's converged structures at that charge. The level is the Fermi level at which the lowest forms that were found at the two charges tie, wherever they lie in the cell. It's counted from that edge, so one in the gap is negative. Lengths, charges and harmonic wavenumbers are r²SCAN's. In, Ga and Zn count as bonded to O within 2.65, 2.35 and 2.5 Å, and to H within 2.45, 2.2 and 2.25. A bond to O is broken or made if it passes that by 0.15 Å on both sides.", "film's_making": "The film is modelled by 7 cubic, periodic and stoichiometric cells of 161 atoms, with no surface and no hydrogen of their own. A learned potential cooled each from a melt, at 10 K/ps from 1,900 to 700 K, at no pressure. 1 more of this film's cells was dropped for beginning to crystallise. r²SCAN relaxed the cells to zero pressure, though a cube keeps a shear stress of about 1 GPa, and aged them: it put a vacancy (neutral, and +2) or a proton at each O, or a hydride beside each metal atom, relaxed, undid that and relaxed again, and kept any form that was over 0.04 eV lower with no O–O or metal–metal bond. A wider search can still find lower ones. A sputtered or ALD film isn't made so, and its structure may differ.", "known_errors": "In six cells of different compositions, r²SCAN's search for the proton went on with more starts at every O and about 70% more hops, which lowered the lowest site in one, by 0.06 eV. An anneal by a learned potential, of 32 ps at up to 900 K, then led to a deeper site in two, by 0.12 and 0.18 eV (9 and 15% of the long-range barrier), or in all six, by up to 0.5, if changes that span the cell count. None of those cells was of lowered density. Some of a site's depth in a hybrid may be a gain of the film's that r²SCAN lacks. The remaining tests were of defects at single sites in such films. Forms in five compositions were relaxed again in cells eight times as large, in r²SCAN at the lower cutoff and with no new search. Some bare vacancies then gave their electrons to the band, and fell by 0.4 to 1.5 eV (30% of r²SCAN's gap or more), so the small cell can hold forms that a film wouldn't. They were all three neutral ones whose filled level lay within 0.3 eV of the conduction edge, three of 13 from there to 0.7, and seven of nine at +1 within 0.6, but none of 13 deeper forms. With electrons kept at the defect, 39 levels moved by 0.05 eV (root mean square; 4% of that gap), and 81 formation energies by 0.06, but 20 others, in which more than five atoms move over 0.5 Å, by 0.18 (15%). At the same structures, 16 r²SCAN levels differed in VASP by 0.04 eV, and 40 formation energies by 0.07 (root mean squares; 3 and 5% of the gap). From each method's conduction edge, 29 levels lay on average 0.57 eV higher in r²SCAN than in the RPA with G₀W₀'s edge, and 0.40 higher in HSE06 (19 and 14% of G₀W₀'s gap). DD-PBE0's and HISS's differed from the RPA's by 2 and 5% of it (root mean squares), though their gaps are 17% wider. Those tests were made before the hydroxyl was searched at −1. With about twice the starts its energy stayed within 0.05 eV at 17 of 24 sites, fell at six, by up to 0.3 eV (about 25% of r²SCAN's gap), and rose at one, by 0.4. A site then also starts from the whole cell's other minima, which lowered about one in eight, by a median of 0.3 eV and up to 1.2. Others may be missed by as much. In cells eight times as large, 20 forms with two electrons trapped beside one H were relaxed again too. Five of the nine whose filled level lay over r²SCAN's conduction edge or within 0.3 eV of it gave them to the band, but none of 11 deeper ones. With their electrons kept, their levels moved by 0.05 eV (root mean square; 3% of r²SCAN's gap). With the hydroxyl, 13 r²SCAN levels differed in VASP by 0.02 eV (2% of the gap), and 11 lay on average 0.57 eV over the RPA's, HSE06's 0.36 over, DD-PBE0's 0.04 under and HISS's 0.06 over (19, 12, 1 and 2% of G₀W₀'s gap). The correction for images puts its whole charge at the H, which by a model of two point charges lowers its level by about 0.02 eV.", "lab_check": "We found no measured thermodynamic level or formation energy of this defect in an amorphous film, so those and their trends with composition are unchecked. r²SCAN and HSE06 make H a shallow donor in crystalline ZnO, In₂O₃ and β-Ga₂O₃, as H or muonium is observed to be, while DD-PBE0 and HISS put its (+1/−1) level 0.3 eV under β-Ga₂O₃'s conduction edge. In dense amorphous InGaZnO₄ each method makes the lowest H⁺ stabler than the lowest H⁻ up to the conduction edge, in all eight cells, and in HSE06 no neutral atom was stable at any of 58 sites, as measured carriers and muons imply. A hydroxyl beside two trapped electrons, which was searched after that check, is stabler than the cell's lowest H⁺ at the edge in one of them in DD-PBE0 and HISS, and in none in r²SCAN or HSE06. With no bar set, H⁻'s filled level there (at the 50 or so sites where it stood out from the valence band) was on average 27% shallower in HSE06 than a measured state that grows with H but may be OH's, and 3 to 6% deeper in HISS and DD-PBE0. Five of hydrogen's harmonic wavenumbers in crystalline ZnO and In₂O₃ were 5.3% from measured ones in r²SCAN (root mean square, with the stretches' anharmonicity taken out), which just misses our bar of 5%. HSE06's gap of amorphous InGaZnO₄ is 21% under measured ones, and DD-PBE0's and HISS's are 8 to 9% over.", "cell": {"name": "cell 4", "atoms": "In28 Ga14 Zn28 O91", "side_Å": 12.72, "film's_density_g/cm³": 6.03, "defects_per_cm³": "5e+20"}, "table_in_r²SCAN": {"columns": "the O and its metals; and at its lowest minimum, H's distances to that O and to the next in Å, the furthest move of an atom of the film in Å, and the energy. Energies are in eV, over the table's lowest.", "rows": ["70 InZn2 1.034 1.52 1.9 0.02", "71 InZn2 0.970 2.12 0.8 0.76", "72 In2GaZn 1.003 1.63 0.7 1.21", "73 In3 1.018 1.53 0.8 0.49", "74 In2Ga 0.977 2.15 0.6 1.64", "75 In2Zn 1.010 1.62 1.1 0.09", "77 In3Zn 1.016 1.61 0.9 0.39", "78 InZn3 0.970 2.62 0.7 0.77", "79 InZn3 1.026 1.56 0.7 0.37", "80 InGaZn2 0.972 2.48 1.4 1.42", "81 In2GaZn 0.999 1.67 1.1 1.59", "82 InGaZn2 1.039 1.49 1.9 0.00", "83 GaZn2 0.979 2.22 0.3 1.15", "84 In2Zn2 0.994 1.94 0.7 1.20", "85 InZn3 0.994 1.73 0.9 0.52", "86 In2Zn2 0.991 1.77 0.6 1.03", "87 InGa2 1.014 1.64 0.7 0.78", "88 InZn2 0.976 2.31 0.7 0.73", "89 InGa2Zn 0.989 1.80 0.9 2.01", "90 InZn2 0.977 2.30 0.2 0.92", "91 In3 0.979 2.02 0.7 1.06", "92 In2GaZn 0.988 1.87 0.8 0.95", "93 InZn2 0.979 1.97 0.3 0.29", "94 In3 1.013 1.57 1.1 0.57", "95 InGaZn2 1.004 1.69 0.8 1.58", "96 In3Ga 0.973 2.00 0.7 1.36", "97 In2GaZn 0.971 1.84 0.9 1.22", "98 In3Zn 0.992 1.91 0.7 1.30", "99 In2Zn2 0.997 1.68 0.5 1.36", "100 In3Zn 0.979 2.10 1.4 1.30", "101 In3Zn 1.021 1.55 0.6 1.13", "103 InGaZn 0.974 2.38 0.3 1.36", "104 In2Zn 1.037 1.51 0.7 0.39", "105 In4 1.013 1.66 0.9 1.65", "106 In2Ga2 0.991 1.69 0.4 1.07", "107 InGaZn2 1.044 1.45 0.9 1.21", "108 In2Ga 0.985 1.90 0.2 1.27", "109 In2GaZn 1.022 1.60 0.4 1.50", "110 InZn3 1.025 1.49 1.2 0.93", "111 In2Zn2 0.972 2.32 0.7 1.32", "112 InGaZn2 0.989 1.73 0.7 0.97", "113 GaZn2 0.983 2.00 0.5 0.80", "114 In2Zn 0.992 1.77 1.1 0.91", "115 In2Zn 0.985 1.94 2.2 0.34", "116 InGaZn 0.997 1.85 0.5 1.09", "117 In2Zn2 0.985 1.98 1.1 0.73", "118 InGaZn2 1.027 1.53 0.4 1.31", "119 In2Zn2 0.973 2.33 0.8 0.67", "120 In2GaZn 0.971 2.81 1.6 1.11", "121 Ga2Zn 0.985 1.82 1.0 0.66", "122 In3 0.970 2.72 0.2 0.76", "124 Ga2Zn 0.971 2.19 0.4 1.50", "125 In2Ga 0.985 1.80 0.6 0.58", "126 In3Zn 0.982 1.96 0.9 1.27", "127 InGaZn2 0.964 2.35 1.1 0.97", "128 InZn3 0.991 1.72 0.6 0.76", "129 In2Zn2 1.020 1.56 0.6 1.02", "130 InGaZn3 0.974 2.28 0.9 1.23", "131 InGaZn2 0.992 1.87 2.2 0.94", "132 InGaZn 0.994 1.85 0.7 0.93", "133 In3Zn 1.019 1.53 0.8 1.20", "134 In2GaZn 1.065 1.42 0.8 0.89", "135 InZn2 0.975 2.34 0.6 0.74", "136 In3Zn 0.970 2.31 0.4 1.51", "137 In2GaZn 0.974 2.30 1.8 1.74", "138 In2Ga 0.977 2.05 0.4 1.63", "139 InGaZn2 0.989 1.80 0.5 1.68", "140 In2GaZn 0.994 1.78 0.7 1.61", "141 In2Ga 1.026 1.65 0.7 0.82", "142 InGa2Zn 1.010 1.67 1.1 1.50", "143 GaZn3 1.025 1.53 0.8 1.25", "144 In2GaZn 0.992 1.75 0.7 1.12", "145 In3Ga 0.992 1.83 0.8 0.73", "146 InGaZn 0.981 2.21 0.3 0.98", "147 InGaZn2 1.002 1.76 3.0 0.64", "148 In2Zn2 0.976 2.01 0.7 0.87", "149 Ga2Zn2 0.975 2.48 0.7 1.55", "150 Zn3 1.013 1.55 1.4 0.44", "151 InGaZn2 0.976 2.22 1.6 1.56", "153 InGaZn2 1.032 1.50 0.8 1.18", "154 In3Zn 0.975 2.17 1.3 1.10", "155 InGaZn 0.988 1.86 0.7 0.80", "156 In3Zn 1.005 1.58 0.8 0.29", "157 InGa2 0.968 2.44 0.2 1.18", "158 In2GaZn 1.013 1.63 0.9 1.66", "159 In2Ga 0.990 1.99 0.5 1.12", "160 InGaZn 1.047 1.52 0.6 1.18"], "mean_eV": 1.04, "standard_deviation_eV": 0.42, "mean_by_metals_eV": {"In2Zn": "0.43 at 4 sites", "InZn2": "0.58 at 6 sites", "InZn3": "0.67 at 5 sites", "In3": "0.72 at 4 sites", "In2Zn2": "1.02 at 8 sites", "InGaZn": "1.06 at 6 sites", "In3Zn": "1.06 at 10 sites", "InGaZn2": "1.12 at 12 sites", "In2Ga": "1.18 at 6 sites", "In2GaZn": "1.31 at 13 sites"}}, "cell's_gap_eV": {"r²SCAN": 1.25, "HSE06": 2.37, "DD-PBE0": 3.21, "HISS": 3.31, "HSE06, relaxed": 2.43}, "lowest_at_charge_+1": [{"site": "O 82 (InGaZn2)", "its_metals_in_the_perfect_film_(and_how_many_O_each_has)": "Ga at 1.85 Å (5 O), Zn at 2.09 Å (4 O), Zn at 2.11 Å (4 O), In at 2.19 Å (6 O)", "hydrogen_is": "a hydroxyl", "hydrogen": [{"nearest_O_Å": 1.039, "next_O_Å": 1.49, "between_those_O_Å": 2.52, "nearest_O's_metals": "Ga at 1.83 Å (4 O), In at 2.17 Å (6 O)", "Bader_charge_e": 0.65}], "H's_wavenumbers_cm⁻¹": [2331, 1337, 1016], "film's_change": {"furthest_move": "Zn by 1.93 Å", "move_over_0.5_Å": "3 Zn and 6 O", "bonds_broken": "2 In–O and 5 Zn–O", "bonds_made": "2 In–O and 4 Zn–O"}, "atoms_within_3.5_Å_xyz": "H 0.00 0.00 0.00; O -0.34 0.84 0.51; O 0.35 -1.30 -0.65; Ga -0.95 0.29 2.14; Zn 0.14 -2.68 0.58; O -0.78 -1.61 2.14; Zn 1.88 -1.16 -1.76; Zn -2.07 1.15 -1.54; O -2.49 -0.64 -1.18; O -0.39 0.79 -2.73; In -0.94 -1.47 -2.32; In 0.04 2.97 0.30; O 2.44 0.68 -1.76; Ga 1.13 1.81 -2.52", "formation_energy_eV": {"r²SCAN": -1.61}, "notes": ["Here or in a minimum beside it the film itself has relaxed for good, for which 0.12 eV, from the search, was added to every method's energy."]}, {"site": "O 70 (InZn2)", "its_metals_in_the_perfect_film_(and_how_many_O_each_has)": "Zn at 1.86 Å (4 O), Zn at 1.90 Å (4 O), In at 2.13 Å (6 O)", "hydrogen_is": "a hydroxyl", "hydrogen": [{"nearest_O_Å": 1.034, "next_O_Å": 1.51, "between_those_O_Å": 2.54, "nearest_O's_metals": "Zn at 1.91 Å (4 O), Zn at 1.96 Å (4 O), In at 2.19 Å (6 O)", "Bader_charge_e": 0.65}], "H's_wavenumbers_cm⁻¹": [2398, 1310, 1123], "film's_change": {"furthest_move": "Zn by 1.93 Å", "move_over_0.5_Å": "3 Zn and 6 O", "bonds_broken": "1 In–O and 4 Zn–O", "bonds_made": "2 In–O and 4 Zn–O"}, "atoms_within_3.5_Å_xyz": "H 0.00 0.00 0.00; O 0.26 -0.90 -0.44; O -0.54 1.27 0.63; Zn 0.03 -2.30 0.83; Zn 1.79 -0.74 -1.65; Ga -1.05 0.72 2.28; In -1.07 -1.09 -2.17; O -0.89 -1.20 2.30; Zn -2.03 1.50 -1.13; O -2.58 -0.29 -0.98; O -0.48 1.15 -2.50; O 2.34 1.07 -1.55; Ga 1.03 2.20 -2.30; In -0.06 3.34 0.53", "formation_energy_eV": {"r²SCAN": -1.58}, "notes": ["Here or in a minimum beside it the film itself has relaxed for good, for which 0.12 eV, from the search, was added to every method's energy."]}, {"site": "O 75 (In2Zn)", "its_metals_in_the_perfect_film_(and_how_many_O_each_has)": "Zn at 1.99 Å (4 O), In at 2.06 Å (5 O), In at 2.14 Å (6 O)", "hydrogen_is": "a hydroxyl", "hydrogen": [{"nearest_O_Å": 1.01, "next_O_Å": 1.62, "between_those_O_Å": 2.61, "nearest_O's_metals": "In at 2.10 Å (5 O), In at 2.20 Å (6 O)", "Bader_charge_e": 0.63}], "H's_wavenumbers_cm⁻¹": [2831, 1211, 957], "film's_change": {"furthest_move": "Zn by 1.09 Å", "move_over_0.5_Å": "2 Zn and 2 O", "bonds_broken": "1 In–O and 2 Zn–O", "bonds_made": "1 Zn–O"}, "formation_energy_eV": {"r²SCAN": -1.51, "HSE06": -1.39, "DD-PBE0": -1.04, "HISS": -1.06, "HSE06, relaxed": -1.33}}, {"site": "O 75 (In2Zn)", "its_metals_in_the_perfect_film_(and_how_many_O_each_has)": "Zn at 1.99 Å (4 O), In at 2.06 Å (5 O), In at 2.14 Å (6 O)", "hydrogen_is": "a hydroxyl", "hydrogen": [{"nearest_O_Å": 1.004, "next_O_Å": 1.66, "between_those_O_Å": 2.65, "nearest_O's_metals": "In at 2.10 Å (5 O), In at 2.19 Å (6 O)", "Bader_charge_e": 0.62}], "H's_wavenumbers_cm⁻¹": [2936, 1224, 898], "film's_change": {"furthest_move": "Zn by 1.09 Å", "move_over_0.5_Å": "1 Zn and 2 O", "bonds_broken": "1 Zn–O", "bonds_made": "1 Zn–O"}, "formation_energy_eV": {"r²SCAN": -1.51, "HSE06": -1.35, "DD-PBE0": -1.0, "HISS": -1.01, "HSE06, relaxed": -1.33}, "notes": ["Converging it again in HSE06 moved an atom by 0.7 Å, to the same structure as another site, so the two count once in relaxed HSE06."]}], "lowest_H⁻_at_charge_−1,_from_150_starts": [{"hydrogen_is": "H on metal", "hydrogen": [{"nearest_O_Å": 2.588, "its_metals": "In at 1.90 Å (5 O), In at 2.00 Å (5 O)", "Bader_charge_e": -0.46}], "H's_wavenumbers_cm⁻¹": [1304, 1054, 642], "film's_change": {"furthest_move": "O by 0.56 Å", "move_over_0.5_Å": "1 O", "bonds_made": "1 Zn–O"}, "formation_energy_eV": {"r²SCAN": 1.0, "HSE06": 0.86, "DD-PBE0": 0.49, "HISS": 0.49, "HSE06, relaxed": 0.82}}, {"hydrogen_is": "H on metal", "hydrogen": [{"nearest_O_Å": 2.376, "its_metals": "Zn at 1.56 Å (3 O), Zn at 1.93 Å (4 O), Ga at 2.03 Å (4 O)", "Bader_charge_e": -0.44}], "H's_wavenumbers_cm⁻¹": [1831, 830, 549], "film's_change": {"furthest_move": "O by 1.07 Å", "move_over_0.5_Å": "4 O and 2 In", "bonds_broken": "2 In–O and 1 Zn–O", "bonds_made": "3 In–O"}, "atoms_within_3.5_Å_xyz": "H 0.00 0.00 0.00; Zn 0.39 1.05 1.09; Zn 0.30 0.33 -1.88; Ga -1.52 -1.35 -0.06; O -1.40 -0.76 -1.77; O 2.16 -0.01 -1.33; O -0.53 -2.25 1.23; O -2.53 -0.34 1.17; O -0.84 2.61 0.70; O -0.07 0.51 2.91; O -0.48 2.06 -2.25; O 2.29 1.70 1.24; Zn -2.69 1.56 0.89; Ga -0.29 3.31 -0.96", "formation_energy_eV": {"r²SCAN": 1.03, "HSE06": 0.89, "DD-PBE0": 0.52, "HISS": 0.52, "HSE06, relaxed": 0.88}}], "level_(+1/−1)_with_H⁻_alone_at_−1,_from_the_conduction_edge_eV": {"r²SCAN": 1.3, "HSE06": 1.17, "DD-PBE0": 0.81, "HISS": 0.88, "HSE06, relaxed": 1.11}, "methods_agree_on_its_sign": true, "lowest_hydroxyls_beside_two_trapped_electrons_at_charge_−1,_from_392_starts": [{"hydrogen_is": "a hydroxyl", "hydrogen": [{"nearest_O_Å": 0.987, "next_O_Å": 1.73, "between_those_O_Å": 2.65, "nearest_O's_metals": "In at 2.12 Å (6 O), In at 2.20 Å (5 O), Zn at 2.27 Å (5 O)", "Bader_charge_e": 0.62}], "trapped_electrons": {"of_the_highest_filled_level": "Zn with 3 O has 21% (and gains 0.57 e), Zn with 3 O has 18% (and gains 0.44 e), In with 5 O has 5% (and gains 0.19 e)", "closest_of_those_metals": "Zn–Zn at 2.42 Å, against 3.03 in the perfect film"}, "H's_wavenumbers_cm⁻¹": [3255, 1036, 850], "film's_change": {"furthest_move": "O by 3.09 Å", "move_over_0.5_Å": "1 O and 4 Zn", "bonds_broken": "1 In–O and 4 Zn–O", "bonds_made": "4 In–O and 3 Zn–O"}, "atoms_within_3.5_Å_xyz": "H 0.00 0.00 0.00; O 0.58 -0.46 -0.65; O -1.01 0.10 1.40; O -1.20 1.00 -2.06; Zn 0.40 -0.40 2.53; In -1.73 -1.85 0.87; In 2.67 -0.24 -0.40; O 2.22 -0.35 1.67; In 0.17 -0.37 -2.81; Zn 0.89 -2.68 -1.02; O -0.15 -3.13 0.61; O -3.08 -0.81 -0.32; Zn -1.81 1.61 2.22; Ga -2.76 0.14 -1.81", "formation_energy_eV": {"r²SCAN": 0.31, "HSE06": 0.09, "DD-PBE0": -0.29, "HISS": -0.35, "HSE06, relaxed": 0.09}, "notes": ["The film doesn't go back once this form is undone, but in r²SCAN stays 2.29 eV over where it began, which could hide a gain of its own."]}, {"hydrogen_is": "a hydroxyl", "hydrogen": [{"nearest_O_Å": 0.976, "next_O_Å": 2.04, "between_those_O_Å": 3.0, "nearest_O's_metals": "In at 2.23 Å (6 O), In at 2.26 Å (5 O), Zn at 2.46 Å (5 O)", "Bader_charge_e": 0.56}], "trapped_electrons": {"of_the_highest_filled_level": "In with 4 O has 25% (and gains 0.71 e), In with 5 O has 12% (and gains 0.29 e)", "closest_of_those_metals": "In–In at 3.08 Å, against 3.59 in the perfect film"}, "H's_wavenumbers_cm⁻¹": [3506, 1019, 753], "film's_change": {"furthest_move": "O by 2.04 Å", "move_over_0.5_Å": "6 O, 1 Zn and 2 In", "bonds_broken": "4 In–O and 1 Zn–O", "bonds_made": "3 In–O and 1 Zn–O"}, "atoms_within_3.5_Å_xyz": "H 0.00 0.00 0.00; O -0.15 -0.55 -0.79; O 0.74 1.18 1.49; In -0.32 2.43 0.14; O -0.99 -0.77 2.11; In -0.53 -2.36 0.51; O -2.18 1.25 0.21; In -2.25 -0.43 -1.53; Zn 1.76 -0.04 -2.26; O 1.08 1.88 -1.90; O -2.61 -1.51 0.19; In 2.72 0.53 1.27; Ga -2.65 -0.03 1.60; O 3.04 -0.37 -0.67; Ga 0.37 0.03 3.16", "formation_energy_eV": {"r²SCAN": 0.56, "HSE06": 0.39, "DD-PBE0": 0.06, "HISS": 0.31, "HSE06, relaxed": 0.34}, "notes": ["Here, in r²SCAN, the highest filled level lies over the conduction edge or within 0.3 eV of it, so in a larger cell the band may take its electrons."]}, {"hydrogen_is": "a hydroxyl", "hydrogen": [{"nearest_O_Å": 0.984, "next_O_Å": 1.86, "between_those_O_Å": 2.77, "nearest_O's_metals": "In at 2.08 Å (5 O), Zn at 2.17 Å (5 O), In at 2.24 Å (4 O)", "Bader_charge_e": 0.63}], "trapped_electrons": {"of_the_highest_filled_level": "In with 4 O has 13% (and gains 0.47 e), Zn with 3 O has 13% (and gains 0.33 e), Zn with 3 O has 12% (and gains 0.32 e)", "closest_of_those_metals": "Zn–Zn at 2.68 Å, against 3.00 in the perfect film"}, "H's_wavenumbers_cm⁻¹": [3350, 1022, 775], "film's_change": {"furthest_move": "O by 2.24 Å", "move_over_0.5_Å": "2 O", "bonds_broken": "3 Zn–O", "bonds_made": "1 In–O and 1 Zn–O"}, "formation_energy_eV": {"r²SCAN": 0.66, "HSE06": 0.45, "DD-PBE0": 0.1, "HISS": 0.22, "HSE06, relaxed": 0.44}}], "that_level_with_the_lower_of_H⁻_and_a_hydroxyl_beside_two_trapped_electrons_eV": {"r²SCAN": 0.96, "HSE06": 0.78, "DD-PBE0": 0.42, "HISS": 0.46, "HSE06, relaxed": 0.75}, "methods_agree_on_that_one's_sign": true, "notes": ["The defect was undone at 53 minima of charge +1, and gains of up to 0.12 eV were added back at 12 of all 368.", "At 540 eV, 1 of the search's low minima became the same structure as another, which is counted once."], "run_times": ["rough r²SCAN relaxations of a search, in our DFT code, 54 runs (161 to 162 atoms): 42 to 713 s each on 8 vCPUs (AMD EPYC, Intel Xeon).", "r²SCAN single points at the search's sites, with the search for lower states, in our DFT code, 3 runs (162 atoms): 82 to 99 s each on one H200.", "r²SCAN single points at the search's sites, with the search for lower states, in our DFT code (162 atoms): 76 s on one H100.", "rough r²SCAN relaxations of a search, in our DFT code, 20 runs (162 atoms): 16 to 51 s each on one H200.", "r²SCAN relaxation and single point, in our DFT code, 9 runs (161 to 162 atoms): 13 to 22 s each on one H200.", "single points in HSE06, DD-PBE0, HISS, with the search for lower states, in our DFT code, 17 runs (161 to 162 atoms): 36 to 64 s each on one H200.", "HSE06 relaxation and single point, in our DFT code, 9 runs (161 to 162 atoms): 21 to 42 s each on one H200.", "single points in r²SCAN, HSE06, DD-PBE0, HISS, with the search for lower states, in our DFT code (161 atoms): 116 s on one H200.", "single points in HSE06, with the search for lower states, in our DFT code (161 atoms): 42 s on one H200.", "the whole cell's rough r²SCAN force constants, by finite differences, in our DFT code, 13 runs (162 atoms): 117 to 197 s each on one H200.", "r²SCAN saddle search and single point, in our DFT code, 9 runs (162 atoms): 15 to 23 s each on one H200.", "HSE06 saddle search and single point, in our DFT code, 9 runs (162 atoms): 26 to 61 s each on one H200.", "the whole cell's rough r²SCAN force constants, by finite differences, in our DFT code (162 atoms): 156 s on one H100.", "single points in HSE06, DD-PBE0, HISS, with the search for lower states, in our DFT code, 4 runs (162 atoms): 42 to 65 s each on one H100.", "the molecule H₂ in each method, in our DFT code (2 atoms): 104 s on one H200.", "r²SCAN force constants by finite differences, in our DFT code, 7 runs (162 atoms): 11 to 17 s each on one H200.", "rough r²SCAN relaxations of a search, in our DFT code, 104 runs (161 to 162 atoms): 177 to 2,861 s each on 4 vCPUs (AMD EPYC, Intel Xeon).", "r²SCAN relaxation and single point, in our DFT code, 6 runs (161 to 162 atoms): 152 to 400 s each on 8 vCPUs (AMD EPYC, Intel Xeon).", "HSE06 relaxation and single point, in our DFT code, 3 runs (162 atoms): 26 to 41 s each on one H100.", "r²SCAN force constants by finite differences, in our DFT code, 3 runs (162 atoms): 369 to 390 s each on 8 vCPUs (AMD EPYC)."]}